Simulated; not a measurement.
{"formula": "Sc4BiSb3", "space_group": "I4/mmm", "property": "relaxed structure and formation energy", "method": {"name": "r²SCAN+rVV10", "program": "dft", "known_error": "On compounds with a large volume per atom in our tests, it missed measured formation enthalpies by 0.06 eV per atom and volumes by 1.7% on average. Its competing phases and elements may have used one too. Put on one zero, their energies agreed within 0.13 meV per atom in nine of ten, but about one magnetic run in fifty ended in another state."}, "notes": ["A learned potential took the relaxation's first steps, and DFT finished it. No distortion of lower symmetry was looked for, except any that an order of spins or orbitals brings, so the crystal may be unstable against one.", "The values with spin–orbit coupling rest on a further run, with no atom moved. All the others leave it out.", "The hull is built from a list of measured and predicted phases of these elements, in the same method. Most of those were relaxed by a learned potential and then loosely by DFT, which in a few left the potential's cell as it was.", "In our tests the cohesive energies of 22 transition metals missed by 0.4 eV per atom on average, and a compound carries its elements' errors in proportion.", "Without spin–orbit coupling, which lowers free atoms of Tl, Pb, Bi and Po, the cohesive energy is too high.", "The states at the Fermi level are averaged over about 0.1 eV.", "A label such as Sc1 counts that element's sites, in the structure's order.", "The formation energy is relative to hcp Sc (ferromagnetic in r²SCAN+rVV10, unlike the real metal; the moments lower that metal by about 40 meV per Sc atom), rhombohedral Bi and rhombohedral Sb.", "Our list of phases has no other structure of this formula, so none was compared."], "structure": {"cell": {"a": 5.892, "c": 11.774}, "sites": [["Sc", "4c", 0, 0.5, 0], ["Sc", "4e", 0, 0, 0.2529], ["Bi", "2a", 0, 0, 0], ["Sb", "2b", 0, 0, 0.5], ["Sb", "4d", 0, 0.5, 0.25]], "relaxed_in": "r²SCAN+rVV10", "before_relaxation": {"source": "a calculated one from the Alexandria database", "space_group": "I4/mmm", "cell": {"a": 5.92, "c": 11.855}, "sites": [["Sc", "4c", 0, 0.5, 0], ["Sc", "4e", 0, 0, 0.2534], ["Bi", "2a", 0, 0, 0], ["Sb", "2b", 0, 0, 0.5], ["Sb", "4d", 0, 0.5, 0.25]]}}, "values": {"formation_energy_eV_per_atom": -1.06, "energy_above_hull_meV_per_atom": 5, "cohesive_energy_eV_per_atom": 4.53, "band_gap_eV": 0.0, "states_at_fermi_level_per_eV_per_atom": 0.15, "unenhanced_sommerfeld_coefficient_mJ_per_K2_per_mol_of_atoms": 0.36, "density_g_per_cm3": 6.13, "volume_Å3_per_atom": 25.55, "magnetic_order": "none", "formation_energy_with_spin_orbit_eV_per_atom": -1.058, "band_gap_with_spin_orbit_eV": 0.0, "states_at_fermi_level_with_spin_orbit_per_eV_per_atom": 0.16, "dimensions_of_bonding": 3, "is_polar": false, "nearest_neighbours_Å": {"Sc–Sb": 2.91, "Sc–Bi": 2.95}, "neighbours": {"Sc1": "4 Sb (2 at 2.94 and 2 at 2.95 Å) and 2 Bi at 2.95 Å", "Sc2": "5 Sb (1 at 2.91 and 4 at 2.95 Å) and 1 Bi at 2.98 Å", "Bi": "6 Sc (4 at 2.95 and 2 at 2.98 Å) [octahedron]", "Sb1": "6 Sc (2 at 2.91 and 4 at 2.95 Å) [octahedron]", "Sb2": "6 Sc (2 at 2.94 and 4 at 2.95 Å) [octahedron]"}, "lowest_mixture_of_other_formulas": [{"formula": "ScSb", "space_group": "Fm-3m", "share_of_atoms": 0.5, "formation_energy_eV_per_atom": -1.13, "structure_is_from": "the Materials Project"}, {"formula": "Sc2BiSb", "space_group": "P6_3/mmc", "share_of_atoms": 0.5, "formation_energy_eV_per_atom": -1.001, "structure_is_by_analogy": true}], "energy_above_that_mixture_meV_per_atom": 5}, "notes_on_the_results": {"notes": ["The relaxed crystal is itself among the listed phases, one from Alexandria.", "No lower state came from starting with parallel spins.", "Its electrons could fill whole bands, but these overlap the next by at least 1.24 eV."]}, "run_times": {"relaxation_and_ground_state": ["The learned potential PET-MAD, first guess at the structure, which DFT may not use (8 atoms): 7 s on 4 vCPUs (AMD EPYC).", "r²SCAN+rVV10 single point, 5 runs (8 atoms): from 8 s (147 k-points, light settings) to 15 s (432 k-points) on 4 vCPUs (AMD EPYC), summing to 57 s.", "r²SCAN+rVV10 relaxation (8 atoms, 200 k-points, 5 steps): 9 s on 16 vCPUs (AMD EPYC).", "r²SCAN+rVV10 single point with band energies (8 atoms, 245 k-points, bands at 105 k-points): 8 s on 16 vCPUs (AMD EPYC).", "r²SCAN+rVV10 single point with density of states (8 atoms, 5×5×5 k-mesh, 10×10×10 k-mesh for the density of states): 7 s on 16 vCPUs (AMD EPYC).", "r²SCAN+rVV10+SOC single point with density of states (8 atoms, 5×5×5 k-mesh, 10×10×10 k-mesh for the density of states): 21 s on 16 vCPUs (AMD EPYC).", "Together these used 16 vCPU-minutes."]}}